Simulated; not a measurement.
{"formula": "NaGaAs", "space_group": "C2/m", "property": "relaxed structure and formation energy", "method": {"name": "r²SCAN", "program": "dft", "known_error": "On compounds other than oxides and halides in our tests, it missed measured formation enthalpies by 0.06 eV per atom and volumes by 1.6% on average. Its competing phases and elements may have used any of our builds. Put on one zero, their energies agreed within 0.13 meV per atom in nine of ten, but about one magnetic run in fifty ended in another state."}, "notes": ["A learned potential took the relaxation's first steps, and DFT finished it. No distortion of lower symmetry was looked for, except any that an order of spins or orbitals brings, so the crystal may be unstable against one.", "The hull is built from a list of measured and predicted phases of these elements, in the same method. Most of those were relaxed by a learned potential and then loosely by DFT, which in a few left the potential's cell as it was.", "Our list of phases has no other structure of this formula, so none was compared."], "caution": "Some of these results are doubtful; see the notes after them.", "structure": {"cell": {"a": 9.753, "b": 4.002, "c": 7.22, "beta": 99.72}, "sites": [["Na", "4i", 0.1258, 0, 0.3418], ["Ga", "4i", 0.383, 0, 0.0494], ["As", "4i", 0.1771, 0, 0.7672]], "relaxed_in": "r²SCAN", "before_relaxation": {"source": "a guess, made by putting other elements into another crystal's structure, and relaxing or resizing it with learned potentials", "space_group": "C2/m", "cell": {"a": 9.781, "b": 4.007, "c": 7.185, "beta": 99.86}, "sites": [["Na", "4i", 0.1244, 0, 0.338], ["Ga", "4i", 0.3831, 0, 0.0499], ["As", "4i", 0.178, 0, 0.7676]]}}, "values": {"formation_energy_eV_per_atom": -0.507, "energy_above_hull_meV_per_atom": 0, "cohesive_energy_eV_per_atom": 2.77, "band_gap_eV": 0.46, "gap_is_direct": false, "least_direct_gap_eV": 0.75, "density_g_per_cm3": 4.01, "volume_Å3_per_atom": 23.15, "magnetic_order": "none", "dimensions_of_bonding": 3, "is_polar": false, "nearest_neighbours_Å": {"Ga–Ga": 2.5, "Ga–As": 2.52, "Na–As": 2.93}, "neighbours": {"Na": "4 As (1 at 2.93, 2 at 2.97 and 1 at 3.03 Å) [NaAs₄, with angles of 85, 105 and 127°]", "Ga": "1 Ga at 2.50 Å and 3 As (2 at 2.52 and 1 at 2.61 Å) [GaAs₃, with angles of 101 and 105°]", "As": "3 Ga (2 at 2.52 and 1 at 2.61 Å) and 4 Na (1 at 2.93, 2 at 2.97 and 1 at 3.03 Å)"}, "shortest_distances_of_other_pairs_Å": {"Na–Ga": 3.45, "Na–Na": 3.62}, "lowest_mixture_of_other_formulas": [{"formula": "Na6GaAs3", "space_group": "P-1", "share_of_atoms": 0.513, "formation_energy_eV_per_atom": -0.589, "structure_is_from": "the Materials Project"}, {"formula": "GaAs", "space_group": "F-43m", "share_of_atoms": 0.359, "formation_energy_eV_per_atom": -0.454, "structure_is_from": "the Materials Project"}, {"formula": "NaGa4", "space_group": "I4/mmm", "share_of_atoms": 0.128, "formation_energy_eV_per_atom": -0.184, "structure_is_from": "the Materials Project"}], "energy_above_that_mixture_meV_per_atom": -19}, "notes_on_the_results": {"notes": ["With a gap as narrow as this crystal's, r²SCAN can put the wrong valley lowest, as it does in Ge.", "Through its 4 As, Na shares edges with 3 Na and 1 Ga, and corners with 6 Na (Na–As–Na 85 to 127°) and 10 Ga. Through its 3 As, Ga shares edges with 1 Na and 2 Ga, and corners with 10 Na and 2 Ga (Ga–As–Ga 105°).", "The formation energy is relative to bcc Na, α-Ga and black As (not its usual form).", "The relaxed crystal is itself among the listed phases, one built by analogy with a form of NaGaP.", "No moments survive from a start with parallel spins.", "The band gap is indirect, from a point near k = (0.97, 0.08, 0) to a point near k = (0.55, 0, −0.14). The least direct gap lies at a point near k = (0.61, 0, −0.14). Here k is in the reciprocal axes of the conventional cell.", "In r²SCAN, a gap as narrow as this crystal's is often half the real one, or less."]}, "run_times": {"relaxation_and_ground_state": ["The learned potential PET-MAD, first guess at the structure, which DFT may not use (6 atoms): 15 s on 4 vCPUs (Intel Xeon).", "r²SCAN single point, 2 runs (6 atoms): 5 s (72 k-points, spin-polarised) and 9 s (300 k-points) on 4 vCPUs (AMD EPYC).", "r²SCAN relaxation (6 atoms, 144 k-points, 7 steps): 13 s on 4 vCPUs (AMD EPYC).", "r²SCAN single point with band energies (6 atoms, 192 k-points, bands at 235 k-points): 9 s on 16 vCPUs (Intel Xeon).", "r²SCAN single point with band energies, 2 runs (6 atoms, 192 k-points): 5 s (bands at 53 k-points) and 7 s (bands at 37 k-points) on 4 vCPUs (AMD EPYC).", "Together these used 6.0 vCPU-minutes."]}}